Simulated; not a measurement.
{"step": "Al(CH3CH(CH2)CH3)* + H* → Al* + CH3CH(CH3)CH3*", "abbreviations": {"CH3CH(CH2)CH3": "isobutyl, C4H9"}, "face": "η₂-CuAl(001)", "about": "Part of a network of reactions for the thermal atomic layer deposition of CuAl on itself. The slab was cut from the crystal at rev-vdW-DF2's lattice (a = 12.064, b = 4.085, c = 6.914 Å), and is 11.3 Å thick, with its lowest 70% of atoms held and Al and Cu outermost. That cell is monoclinic, with β = 124.9°. In rev-vdW-DF2 it had the lowest surface energy of 43 endings of 6 low-index faces that aren't polar, each in its smallest cell, at chemical potentials midway between those of the film's equilibria with its two neighbouring solids. In rev-vdW-DF2's tests of this slab with Cl, CO and an adatom, a finer k-mesh than the energies' moved an energy of adsorption by up to 0.02 eV (1.6%), a wider cell (where the site was the same) by 0.01 eV (1.1%), and more held layers by 0.05 eV (3.6%), where the percentages are of those energies' mean size. The film is taken to be this form of the crystal, though it may grow in another, or be amorphous.", "method": "Plane-wave PAW DFT in our DFT code. rev-vdW-DF2 made the structures and vibrations, from starts that learned potentials proposed, and r²SCAN+rVV10, optB88-vdW and RPBE are single points on those structures. optB88-vdW is close kin to rev-vdW-DF2, so their agreement shows little, and RPBE has no dispersion, so it binds large fragments too weakly. A star marks what is adsorbed. Each fragment is alone in its cell on a clean face, where a film that grows is crowded and rough. Energies are electronic, with no zero-point energy unless they say so. The slab is Al60Cu55, with its lowest 80 atoms held, in a cell of 1.23 nm² by 30 Å, with a dipole correction. Its k-mesh is 2×2 shifted for structures and 3×3 shifted for energies, which are extrapolated from a Gaussian smearing of 0.2 eV. Each energy had a search for lower electronic states. rev-vdW-DF2's also tested for a magnet, and the other methods have spin only where it found one. Wavenumbers are with the slab held still, so by the reduced mass the stretch of a bond to one of its atoms is too low, by up to about half where that atom is much the lighter. Reactants and products are each at their lowest found, and apart, from runs that aren't among those timed here. Atoms count as bonded within 1.22 times the sum of their covalent radii plus 0.1 Å, and hollows of different stacking aren't told apart.", "search": "The learned potential PET-MAD began 18 scans and 40 guesses with the bonds half made, and refined the lowest, which it also tried at 24 other places. Another learned potential climbed from 32 copies of the lowest tops. DFT tried 4 of the lowest paths, and a lower one may exist. Moves between sites and conformers are taken to be faster than the step. One calculator jumped between all these structures, which is the likely cause of any warning on its trajectory's energy.", "known_errors": ["Against 15 barriers of small molecules on Ru, Rh, Ir and NiAl, derived from measurements (three are those of functionals that match molecular beams, one of them RPBE), the mean absolute error was 0.41 eV (46% of the mean size) in rev-vdW-DF2, 0.50 (55%) in r²SCAN+rVV10, 0.35 (39%) in optB88-vdW and 0.16 (18%) in RPBE. On average rev-vdW-DF2 put the 7 from the gas 0.56 eV (77%) too low, the 5 splittings on the surface 0.29 eV (31%) too low and the 3 recombinations 0.28 eV (22%) too high. In rev-vdW-DF2, 29 differences between them of over 0.2 eV (0.87 on average) were 58% off, and 86% had the right sign. So rev-vdW-DF2 missed our pass mark (0.2 eV and 25%, with differences under 50% off and 85% right in sign). RPBE met it. Trends between faces are barely tested. No measured case had a halogen, a precursor or a large ligand, or was on Mo or a silicide.", "In all 26 whole reactions that were checked against tabulated enthalpies (of metal halides, carbonyls and RuO₄), all four methods put the way from the gaseous precursor to the film too far uphill, by a mean 1.6 to 1.9 eV a molecule (47% to 57% of the mean size). Their spread doesn't show this error, and how it's shared among the steps is unknown.", "A random 162 steps were searched again on PET-MAD alone, about three times as hard and from another seed. In rev-vdW-DF2 its top was over 0.1 eV lower (about 14% of a typical barrier) in 24, and that much higher in 11. Only 10 of the lower ones were converged saddles that lead to the products, and those were at most 0.5 eV lower.", "As a test of the program alone, VASP made r²SCAN+rVV10 single points on the same structures for 1099 steps of smaller fragments without spin. Its barriers differed from our DFT code's by a mean 0.004 eV (0.6% of their mean size), and by at most 0.03."], "outcome": "The top is a saddle that was converged on DFT's forces, with a negative curvature along its mode. DFT relaxations from its two sides gave the structures before and after it. Those could stop at 0.05 eV/Å, so either may be a shelf and no true minimum.", "top_above_the_reactants_eV": {"rev-vdW-DF2": 1.27, "r²SCAN+rVV10": 1.19, "optB88-vdW": 1.4, "RPBE": 1.36, "range": "0.21 eV, 16% of their mean size (0.21 eV without RPBE)"}, "reaction_energy_eV": {"rev-vdW-DF2": -0.23, "r²SCAN+rVV10": -0.26, "optB88-vdW": -0.17, "RPBE": -0.19, "range": "0.09 eV, 42% of their mean size (0.09 eV without RPBE)", "signs": "agree"}, "rates": {"about": "By transition-state theory, at kT/h over the highest in free energy of the top and the two sides, with no tunnelling, diffusion or count of equivalent paths. Where two fragments meet, a constant is per site, and is to be multiplied by both coverages. The adsorbate's atoms vibrate harmonically on a rigid slab, with imaginary modes and those under 50 cm⁻¹ raised to that, which understates the entropy of what is loosely bound.", "°C": [200, 300, 400], "forward": {"rev-vdW-DF2_zero_point_change_to_the_top_eV": -0.02, "rev-vdW-DF2_prefactor_over_the_top_at_300_°C_per_s": "5.0e+12", "log10_rate_constant_per_s": {"rev-vdW-DF2": [-0.7, 1.7, 3.3], "r²SCAN+rVV10": [0.2, 2.4, 3.9], "optB88-vdW": [-2.0, 0.6, 2.4], "RPBE": [-1.6, 0.9, 2.7], "range": [2.2, 1.8, 1.5], "range_without_RPBE": [2.2, 1.8, 1.5]}}, "backward": {"rev-vdW-DF2_zero_point_change_to_the_top_eV": -0.14, "rev-vdW-DF2_prefactor_over_the_top_at_300_°C_per_s": "7.9e+11", "log10_rate_constant_per_s": {"rev-vdW-DF2": [-2.7, -0.1, 1.7], "r²SCAN+rVV10": [-2.0, 0.4, 2.1], "optB88-vdW": [-3.3, -0.7, 1.2], "RPBE": [-3.1, -0.5, 1.4], "range": [1.3, 1.1, 0.9], "range_without_RPBE": [1.3, 1.1, 0.9]}}}, "in_rev-vdW-DF2": {"apart": {"Al(CH3CH(CH2)CH3)*": "Al to 3 Al and 2 Cu", "H*": "H to 1 Al", "Al*": "Al to 3 Al and 2 Cu", "CH3CH(CH3)CH3*": "no bond to the slab"}, "along_the_path": {"before": {"eV_against_the_top_on_the_structures_mesh": -1.44, "parting_Al1–C2_Å": 2.0, "forming_C2–H15_Å": 3.0, "bonded": "Al to 3 Al and 2 Cu; H to 1 Al"}, "top": {"eV_against_the_top_on_the_structures_mesh": 0.0, "parting_Al1–C2_Å": 2.28, "forming_C2–H15_Å": 1.54, "bonded": "Al to 3 Al and 2 Cu; H to 1 Al"}, "after": {"eV_against_the_top_on_the_structures_mesh": -1.49, "parting_Al1–C2_Å": 5.04, "forming_C2–H15_Å": 1.1, "bonded": "Al to 3 Al and 2 Cu"}}, "at_the_top": {"bonds_to_the_slab_Å": {"Al1–Al(s)": [2.57, 2.63, 2.71], "Al1–Cu(s)": [2.79, 2.81], "H15–Al(s)": [2.02]}, "own_bonds_Å": {"Al1–C2": 2.28, "C2–C5": 1.53, "C5–C7": 1.53, "C5–C11": 1.53, "Al1–H15": 1.73}, "bader_charge_e": -0.32, "bader_charges_e": {"Al1": 0.52, "C2": -0.36, "C5": 0.09, "C7": 0.01, "C11": 0.01}, "work_function_eV": {"clean": 4.09, "with_it": 3.71}, "d_band_centre_of_the_bonded_atoms_when_clean_eV": -3.59, "largest_move_of_a_slab_atom_Å": 0.39, "wavenumbers_cm-1": "1306i 30 46 63 100 121 176 194 232 233 266 348 359 365 476 717 732 782 897 942 944 960 1037 1118 1166 1171 1278 1301 1347 1362 1382 1427 1434 1446 1451 1557 2866 2911 2920 2926 2970 2977 2988 3003 3005", "structure_Å": "Al1 0.00 0.00 1.51; C2 0.55 -1.05 3.46; H3 -0.40 -0.66 3.87; H4 0.48 -2.15 3.52; C5 1.77 -0.50 4.20; H6 1.76 -0.98 5.20; C7 1.69 1.01 4.40; H8 0.77 1.30 4.92; H9 1.72 1.54 3.44; H10 2.55 1.37 5.00; C11 3.09 -0.90 3.51; H12 3.95 -0.61 4.13; H13 3.18 -0.39 2.54; H14 3.14 -1.98 3.33; H15 1.00 -1.32 2.01; Cu(s) -0.02 -0.18 -1.29; Al(s) 1.18 1.85 0.17; Cu(s) -1.15 -2.02 -0.04; Al(s) -2.23 0.22 0.14; Al(s) 1.39 -1.85 0.10"}}, "notes_on_the_results": {"doubts": ["The minimum just before the top, with the reactants side by side, lies 0.19 eV below them apart, so the barrier from there is that much higher."]}, "run_times": ["a search for a fragment's poses with the learned potential PET-MAD (129 atoms): 1,316 s on 16 vCPUs (AMD EPYC).", "a search for a step's saddles with the learned potential PET-MAD (130 atoms): 1,368 s on 16 vCPUs (AMD EPYC).", "rev-vdW-DF2 search for a saddle and its ends in our DFT code, with the learned potential PET-MAD choosing the steps, 2 runs (130 atoms): 1,022 to 2,480 s each on 16 vCPUs (AMD EPYC, Intel Xeon).", "rev-vdW-DF2 relaxation of a slab in our DFT code (115 atoms): 109 s on 16 vCPUs (Intel Xeon).", "rev-vdW-DF2 single point on a slab in our DFT code, with a search for lower electronic states, 3 runs (115 to 130 atoms): 36 to 674 s each on 16 vCPUs (AMD EPYC, Intel Xeon).", "r²SCAN+rVV10 single point on a slab in our DFT code, with a search for lower electronic states, 2 runs (115 to 130 atoms): 228 to 362 s each on 16 vCPUs (AMD EPYC, Intel Xeon).", "optB88-vdW single point on a slab in our DFT code, with a search for lower electronic states, 2 runs (115 to 130 atoms): 135 to 161 s each on 16 vCPUs (Intel Xeon).", "RPBE single point on a slab in our DFT code, with a search for lower electronic states, 2 runs (115 to 130 atoms): 60 to 85 s each on 16 vCPUs (AMD EPYC).", "searches for saddles and their ends with a learned potential, and not DFT (130 atoms): 30 s on one shared H100.", "rev-vdW-DF2 force constants of an adsorbate by finite differences in our DFT code, 3 runs (130 atoms): 948 to 2,007 s each on 16 vCPUs (Intel Xeon)."]}